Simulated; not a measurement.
{"formula": "WO3", "space_group": "P2_1/c", "property": "point defect", "of": {"defect": "interstitial H"}, "method": {"name": "r²SCAN supercell at one k-point, searched from several starting structures in PBEsol, corrected for its size, and set against HSE06's band edges, with the energies of the states that are stable or nearly so from a larger supercell of 128 atoms", "program": "VASP 6.6.1, with our DFT code for the band edges and the permittivity, and pydefect 0.10.1 for the correction", "known_error": "Hydrogen's levels were 0.07 eV from measured ones on average in eight semiconductors; formation energies were 0.5 eV off for Schottky and Frenkel pairs, nearly all in halides, and a like calculation of neutral oxygen vacancies was 0.8 eV off; those tests had no larger supercell."}, "notes": ["Charges from +1 to −1 were calculated, in a supercell of 64 atoms whose images lie 10.5 Å apart. There, at one mean-value k-point, away from Γ, VASP relaxed 23 defect structures with PBEsol, and then, with r²SCAN, the best at each charge that the defect held. A relaxation stops, often at its first step in the second functional, once it is predicted to gain under 4 meV more in the first or 8 meV in the second, and that gain is counted. One that runs out of steps may have up to 50 meV left. The size correction (after Kumagai and Oba) uses a static permittivity of 11 to over 200 by axis.", "Only its likeliest places were calculated, so a lower one may have been missed. Only the nearest neighbours are listed, so longer bonds may be left out. In such a compound of W, HSE06's gap may be too wide as well as too narrow, and the levels' depths err with it. The edges' error also passes into the formation energies of charged states, and of those with a shallow or localised carrier.", "The remaining notes are on the crystal's structure and ground state.", "The gap in r²SCAN is typically 20 to 30% too narrow, by our tests."], "structure": {"cell": {"a": 7.341, "b": 7.554, "c": 10.603, "beta": 133.12}, "sites": [["W", "4e", 0.0331, 0.0301, 0.2807], ["W", "4e", 0.4688, 0.5255, 0.7168], ["O", "4e", 0.0229, 0.2406, 0.7353], ["O", "4e", 0.2134, 0.0106, 0.9951], ["O", "4e", 0.2238, 0.0355, 0.5055], ["O", "4e", 0.2787, 0.5339, 0.2787], ["O", "4e", 0.2801, 0.5336, 0.7807], ["O", "4e", 0.5026, 0.7405, 0.2206]], "relaxed_in": "r²SCAN", "starting_structure": "a measured one from the Crystallography Open Database"}, "values": {"host_band_gap_eV": 2.9, "stable_charges": [1, 0], "transition_levels": [{"charges": "+1/0", "above_valence_band_eV": 2.9, "below_conduction_band_eV": 0.0, "kind": "shallow donor"}], "formation_energy_with_fermi_level_at_valence_band_top_eV": {"+1": -2.46, "0": 0.44, "-1": 3.79}, "formation_energy_with_fermi_level_in_mid_gap_eV": -1.0, "growth_for_these_energies": {"favours_the_defect": "most", "chemical_potentials_from_elements_at_0_K_eV": {"H": -0.71}, "in_equilibrium_with": ["H₂ gas at 1000 K and 1 bar"]}}, "ground_state": {"method": "r²SCAN", "program": "our DFT code", "energy_above_hull_meV_per_atom": 0, "magnetic_order": "none"}, "notes_on_the_results": {"notes": ["Aligned by the mean electrostatic potential, HSE06's valence-band top lies 0.67 eV below r²SCAN's, and its conduction-band bottom 0.30 eV above r²SCAN's, whose gap is 1.93 eV with the supercell's settings. These values leave out spin–orbit coupling, which narrows the ground state's gap by 0.08 eV. Unless it is said below, a deep level stays put while those edges move, so its depth changes by that edge's shift.", "With r²SCAN, VASP also relaxed the states that are stable or nearly so in a larger supercell, of 128 atoms whose images lie 13.0 Å apart, and corrected them likewise. That changed their energies by +0.03 eV at +1 and +0.19 eV at 0. The results include those changes, while the structures and any other state's energy are the first cell's. Counting from the valence-band top, the first cell alone gave (+1/0) shallow, under 0.01 eV from the conduction-band bottom by a hydrogen-like model.", "The level (+1/0) is shallow: no deeper state of its electron was found by a search that began in PBEsol, and a hydrogen-like model with a calculated band mass of 0.44 free-electron masses binds it by under 0.01 eV. No negative state was found to be stable in the gap (though the crossing (+1/−1) lies only 0.22 eV inside the conduction band).", "At a charge of +1, it has 1 O at 0.99 Å.", "At a charge of −1 it or the atoms near it can rearrange, but the best such structure that was found misses being stable by 0.45 eV where it comes nearest: it has 1 O at 1.00 Å.", "H₂ is taken as no richer than at 1000 K and 1 bar, and all else is at 0 K. Steam and hydrogen's other gaseous compounds are counted only as solids at 0 K, so in a crystal that hydrogen reduces easily the true formation energy is higher. With the Fermi level less than 2.46 eV above the valence-band top its energy is below zero, so it would form until it had pushed the Fermi level back."]}, "run_times": {"this_property": ["Our DFT code, HSE06 single point with band energies (32 atoms, 3×3×3 k-mesh, bands at 6 k-points): 4.5 min on 16 vCPUs (AMD EPYC).", "Our DFT code, r²SCAN single point with band energies (32 atoms, 54 k-points, bands at 4 k-points): 7 s on 16 vCPUs (AMD EPYC).", "Our DFT code, r²SCAN DFPT Γ-point phonons, permittivity and Born charges with their ground state (32 atoms, 36 k-points, 36-point k-mesh for the density and further k-points of its own for the field's response): 10 s on one H100 GPU.", "Our DFT code, r²SCAN DFPT Γ-point phonons with their ground state (32 atoms, 128 k-points): 2.9 min on 16 vCPUs (AMD EPYC).", "pydefect, finite-size charge corrections, 26 runs: 2 to 4 s each on 4 vCPUs (AMD EPYC), summing to 74 s.", "Its runs, timed or not, include those on the perfect crystal, and any on an element, but not those behind its hull of competing phases."]}}